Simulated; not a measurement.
{"material": "amorphous Al₇₆Y₁₂Zr₁₂ oxide", "nominal_atomic_percent": {"Al": 29.69, "O": 60.94, "Y": 4.69, "Zr": 4.69}, "how_its_cells_were_made": "The learned potential PET-MAD-S 1.6 cooled 6 melts of about 99 atoms (starting temperature 3200 to 3600 K) at 70 to 78 K/ps, with its pressure corrected to DFT's, to 45% of their starting temperature, and then to 300 K in a few ps. VASP, in r²SCAN+rVV10 without spin, then relaxed each glass's atoms and volume at 0 K. Springs kept the hot anions from pairing. So fast a quench leaves more disorder than a real glass has, and the composition may really crystallise or unmix.", "cell": "Number 1 of 6. One cell's values scatter about the glass's.", "atoms_in_the_cell": {"Al": 29, "O": 61, "Y": 5, "Zr": 5}, "structure": {"method": "A learned potential's quench, last relaxed in r²SCAN+rVV10 by our DFT code.", "cubic_cell_side_angstrom": 10.699, "positions_angstrom": {"Al": [[6.18, 6.38, 8.17], [3.22, 0.17, 6.3], [6.7, 8.51, 10.35], [9.55, 1.68, 1.04], [5.33, 5.98, 1.09], [9.79, 0.92, 8.56], [5.43, 3.89, 9.3], [8.65, 9.43, 1.24], [10.21, 0.7, 3.45], [1.29, 3.53, 0.26], [9.92, 8.54, 9.36], [1.82, 0.73, 1.45], [4.34, 2.76, 1.18], [3.77, 3.16, 6.75], [9.93, 8.09, 3.78], [7.64, 5.13, 3.11], [7.26, 2.16, 10.3], [6.78, 2.36, 2.84], [5.71, 8.85, 2.18], [7.76, 5.38, 10.54], [4.16, 8.54, 8.51], [6.98, 10.36, 4.32], [2.55, 5.2, 2.01], [1.93, 8.27, 0.25], [8.69, 6.87, 6.68], [8.77, 1.44, 5.73], [0.88, 1.9, 6.4], [4.28, 0.44, 3.13], [4.67, 5.05, 4.08]], "O": [[4.18, 9.44, 2.66], [7.69, 2.07, 1.35], [1.77, 8.29, 5.58], [7.27, 3.89, 9.83], [10.0, 2.39, 2.62], [6.42, 5.68, 4.32], [9.16, 8.02, 2.18], [0.75, 7.26, 3.33], [2.96, 3.82, 0.87], [5.51, 7.7, 0.87], [9.18, 0.29, 6.96], [3.88, 3.8, 8.37], [6.51, 10.06, 5.97], [9.38, 5.41, 3.01], [6.15, 4.69, 7.77], [4.32, 1.43, 6.98], [0.73, 4.55, 1.65], [1.91, 9.7, 1.2], [4.25, 5.68, 2.42], [7.65, 3.5, 3.89], [9.43, 5.64, 0.0], [0.18, 4.99, 5.37], [3.53, 1.27, 1.74], [5.67, 9.29, 9.1], [4.58, 6.99, 7.85], [10.59, 2.34, 7.8], [1.12, 4.47, 9.53], [9.08, 1.64, 10.04], [7.37, 2.29, 6.3], [6.54, 8.74, 3.74], [9.77, 7.57, 7.9], [7.0, 5.47, 1.49], [6.89, 9.69, 1.18], [2.86, 8.11, 9.52], [0.83, 1.86, 0.49], [8.64, 5.11, 6.73], [3.47, 0.11, 4.62], [1.28, 0.71, 3.1], [4.89, 5.32, 10.25], [2.09, 6.63, 1.0], [1.52, 0.3, 6.57], [0.24, 7.92, 10.62], [3.89, 6.46, 4.93], [10.5, 9.72, 4.21], [7.05, 6.79, 9.64], [9.31, 7.73, 5.33], [8.46, 8.91, 10.24], [1.79, 5.91, 7.24], [10.37, 2.05, 5.08], [2.1, 3.09, 6.28], [5.98, 0.84, 3.42], [8.44, 0.59, 4.2], [5.28, 3.28, 2.56], [6.98, 7.22, 6.85], [4.09, 9.54, 7.08], [10.6, 10.05, 8.81], [9.65, 0.05, 1.73], [5.34, 2.49, 10.47], [2.15, 4.74, 3.69], [4.82, 3.88, 5.46], [6.91, 1.18, 8.88]], "Y": [[0.05, 4.56, 7.6], [5.4, 7.94, 5.56], [2.91, 5.7, 9.1], [10.7, 9.3, 6.54], [1.98, 9.31, 3.57]], "Zr": [[0.07, 3.99, 3.65], [1.84, 6.29, 5.27], [10.52, 6.46, 1.36], [5.88, 0.23, 7.64], [6.95, 4.15, 5.96]]}}, "density": {"method": "The volume that VASP's r²SCAN+rVV10 gave after the learned potential's quench.", "known_error": "It was 4% from the measured density (root mean square) in 45 oxide glasses and dense films.", "g_per_cm3": 3.61}, "thermal_conductivity": {"method": "Calculated by the harmonic theory of Allen and Feldman, in r²SCAN+rVV10 without spin, by our plane-wave PAW DFT code. That relaxed the cell's atoms again at its volume, to 0.003 eV/Å, and found its force constants by perturbation theory, at 500 eV and Γ. They were interpolated to 4×4×4 wavevectors, with the long-ranged forces of the Born charges. A mode's diffusivity sums its couplings to the others by the heat flux, and we gave that sum's delta function a Gaussian's standard deviation of 1.4 meV, which is four spacings of the lower half of the modes. The modes have Bose–Einstein statistics, and the structure is frozen at every temperature. Anharmonicity, the long free paths of sound waves, any electrons' heat and a film's interfaces are left out.", "known_error": "It usually reads low, and it failed its check on films. For about 55 bulk oxide glasses at room temperature, it gave a median 0.8 of the measured value, and 0.65 to 1.1 for eight in ten. About a quarter of those were measured as diffusivities, which we multiplied by our own heat capacities. For 19 oxide and nitride films the median was 0.8 too, but that range was 0.5 to 1.6, and it predicted the changes between one laboratory's films no better than assuming none. In–Zn and In–Ga–Zn oxides read 0.45 to 0.75, and no oxide of Hf or Zr could be checked. Other temperatures are nearly unchecked, and the cold values can be much lower still, as Si₃N₄'s was at 100 K.", "at_300_k_w_per_m_k": 1.11, "along_x_y_and_z_at_300_k_w_per_m_k": [1.14, 1.01, 1.18], "by_temperature_w_per_m_k": {"100 K": 0.486, "150 K": 0.72, "200 K": 0.892, "250 K": 1.02, "300 K": 1.11, "400 K": 1.23, "500 K": 1.3, "600 K": 1.34}}, "dielectric_response": {"method": "Perturbation theory in r²SCAN+rVV10 by our DFT code, on a shifted 2×2×2 mesh, with the ions' part from the harmonic modes at Γ. One soft mode can dominate that part in a cell.", "known_error": "These weren't themselves checked against measurements. In 356 oxide cells both constants were a median 2% above those of a method in VASP, whose static constant erred by about 25% against measured oxides. That one was 1.6 to 1.8 times too high for five of nine films with much La or Zr, and only 0.4 to 0.6 of the four highest measured constants, those of Nb₂O₅, SrTa₂O₆, LaLuO₃ and a bismuth borate.", "electronic_dielectric_constant": 3.07, "static_dielectric_constant": 11.7, "mean_born_charges_e": {"Al": 2.73, "O": -1.96, "Y": 3.66, "Zr": 4.47}}, "run_times": ["r²SCAN+rVV10 relaxation, perturbation theory with a field and Allen–Feldman sums in our DFT code (100 atoms): 401 s on 16 vCPUs (AMD EPYC)."]}